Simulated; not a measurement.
{"formula": "C5H6BiCl4N", "space_group": "Cc", "property": "Seebeck coefficient against doping and temperature", "of": {"carriers": "electrons"}, "method": {"name": "Boltzmann equation at a constant relaxation time, on HSE06's bands with spin–orbit coupling, as our own script fitted them to its levels and r²SCAN's", "program": "The DFT code and BoltzTraP2 26.3.1", "known_error": "In our only tests with gaps over 1 eV in r²SCAN, on three oxides and TiCoSb, whose gaps reach 2.2 eV, it fell short of all 14 measured coefficients, typically by a third. Our checks add no k-points between the lines that a note describes, so a value can occasionally be off by several times what they show, above all where many bands cross near an edge, as in a supercell."}, "notes": ["Each mass is that of one parabolic band with as many electrons and the same conductivity or Seebeck coefficient.", "The values without an axis are for grains of all orientations side by side. In so low a symmetry the axes are the conductivity's principal ones, which are found anew at each doping and temperature.", "While one sign of carrier conducts, the coefficient depends on how the relaxation time changes with energy, and not on its length. The second set of values has scattering in proportion to the density of states, which in doped crystals missed measurements by more, nearly always falling short, and sometimes had the wrong sign.", "The highest power factor is sought among the dopings of 10¹⁷ to 10²¹ per cm³ that give the coefficient the carriers' own sign, and leave the Fermi level within 0.5 eV of the gap.", "Doping only moves the Fermi level in the static crystal's bands, which is crude at 10²¹ per cm³. Phonon drag and polarons are left out, and whether the crystal can be so doped or so heated isn't calculated.", "The remaining notes are on the crystal's structure and ground state.", "Without spin–orbit coupling, the gap in r²SCAN+rVV10 of a compound of Pb, Bi or Po can be far wider than the real one, as it is in PbTe and Bi₂Te₃.", "With spin–orbit coupling a gap in r²SCAN+rVV10 is usually too narrow, so it needn't be nearer the real one than the gap without."], "values": {"net_doping_per_cm3": [1e+18, 1e+19, 1e+20, 1e+21], "seebeck_coefficient_microvolt_per_K": {"300 K": [-591, -394, -210, -69], "600 K": [-683, -485, -289, -102], "900 K": [-719, -521, -323, -126]}, "seebeck_coefficient_with_scattering_by_density_of_states_microvolt_per_K": {"300 K": [-516, -319, -133, -50], "600 K": [-624, -426, -233, -80], "900 K": [-679, -480, -285, -103]}, "seebeck_coefficient_by_axis_microvolt_per_K": {"best conducting": {"300 K": [-604, -407, -223, -75], "600 K": [-691, -493, -296, -102], "900 K": [-722, -523, -325, -125]}, "second": {"300 K": [-574, -377, -205, -55], "600 K": [-674, -476, -279, -92], "900 K": [-723, -525, -328, -136]}, "third": {"300 K": [-588, -391, -192, -70], "600 K": [-677, -479, -285, -110], "900 K": [-711, -512, -315, -119]}}, "conductivity_over_relaxation_time_1e18_per_ohm_m_s": {"300 K": [0.012, 0.12, 1.1, 7.5], "600 K": [0.0083, 0.083, 0.8, 6.3], "900 K": [0.0064, 0.064, 0.63, 5.1]}, "conductivity_over_relaxation_time_by_axis_1e18_per_ohm_m_s": {"best conducting": {"300 K": [0.016, 0.16, 1.5, 12], "600 K": [0.012, 0.12, 1.2, 9.9], "900 K": [0.0098, 0.098, 0.96, 8.0]}, "second": {"300 K": [0.0098, 0.097, 0.88, 5.5], "600 K": [0.0064, 0.063, 0.61, 4.4], "900 K": [0.0048, 0.048, 0.46, 3.8]}, "third": {"300 K": [0.0095, 0.095, 0.86, 4.9], "600 K": [0.0062, 0.062, 0.59, 4.4], "900 K": [0.0047, 0.047, 0.46, 3.6]}}, "fermi_level_above_the_conduction_band_bottom_eV": {"300 K": [-0.11, -0.05, 0.01, 0.12], "600 K": [-0.29, -0.17, -0.05, 0.1], "900 K": [-0.5, -0.32, -0.14, 0.08]}, "conductivity_mass_in_electron_masses": {"300 K": [2.4, 2.4, 2.6, 3.7], "600 K": [3.4, 3.4, 3.5, 4.5], "900 K": [4.4, 4.4, 4.5, 5.5]}, "seebeck_mass_in_electron_masses": {"300 K": [2.1, 2.1, 2.3, 2.4], "600 K": [2.2, 2.2, 2.2, 1.8], "900 K": [1.9, 1.9, 1.9, 1.6]}, "highest_power_factor_over_relaxation_time_1e10_W_per_m_K2_s": {"300 K": 5.6, "600 K": 9.0, "900 K": 9.9}, "doping_at_that_power_factor_per_cm3": {"300 K": 3e+20, "600 K": 4e+20, "900 K": 5e+20}, "seebeck_coefficient_at_that_power_factor_microvolt_per_K": {"300 K": -138, "600 K": -179, "900 K": -192}, "gap_of_these_bands_eV": 3.56}, "structure": {"cell": {"a": 12.552, "b": 13.019, "c": 7.13, "beta": 118.15}, "sites": [["N", "4a", 0.0233, 0.1662, 0.0009], ["H", "4a", 0.0621, 0.2361, 0.0076], ["H", "4a", 0.0899, 0.0829, 0.5381], ["H", "4a", 0.1804, 0.0916, 0.0551], ["H", "4a", 0.2607, 0.4292, 0.4264], ["H", "4a", 0.3659, 0.2615, 0.4535], ["H", "4a", 0.3746, 0.4076, 0.9662], ["Bi", "4a", 0.4702, 0.0855, 0.9917], ["C", "4a", 0.037, 0.014, 0.5175], ["C", "4a", 0.0888, 0.0807, 0.028], ["C", "4a", 0.353, 0.4283, 0.454], ["C", "4a", 0.4086, 0.3353, 0.4674], ["C", "4a", 0.4174, 0.4814, 0.9776], ["Cl", "4a", 0.1033, 0.4098, 0.9301], ["Cl", "4a", 0.1093, 0.2832, 0.4515], ["Cl", "4a", 0.3275, 0.0729, 0.56], ["Cl", "4a", 0.3263, 0.2183, 0.009]], "relaxed_in": "r²SCAN+rVV10", "starting_structure": "a measured one from the Crystallography Open Database"}, "ground_state": {"method": "r²SCAN+rVV10", "program": "dft", "energy_above_hull_meV_per_atom": 131, "magnetic_order": "none"}, "notes_on_the_results": {"notes": ["The bands are r²SCAN's, corrected by a fit to HSE06's own levels at 48 k-points. Near the edges the fit misses a point that is left out of it by about 10 meV, on average.", "The bands have a gap of 3.56 eV, against a gap of 3.01 eV in r²SCAN with spin–orbit coupling.", "Within 0.3 eV of their bottom, the conduction bands have minima at the zone-boundary point k = (0, 1, 0) (one valley). Here k is in the reciprocal axes of the conventional cell. Valleys with a barrier of under 15 meV between them count as one. Where two bands cross, the interpolation can make the crossing look like a valley.", "The sums count the calculated bands' states within 1.2 eV of the band edges, with BoltzTraP2's limit on the Fermi function's argument (fd._FD_XMAX) set to 60. For the second set, our script finds the mean squared velocity at each energy in bins of 0.005 meV, on up to eight randomly shifted k-meshes.", "BoltzTraP2 interpolated the bands from 1,629 k-points that symmetry leaves distinct, and misses further points near the edges by about 1 meV. The crystal's lattice planes lie up to 8.4 Å apart, so each k-point near a band edge was put on a line of 16 across the zone, at right angles to those planes. As a check, the sums were repeated with lines of half as many, with other random shifts. That changes the given tables of Seebeck coefficients and conductivities by 2% or less, with a coefficient's size taken as at least 86 μV/K and at most 500."]}, "run_times": {"this_property": ["r²SCAN single point (34 atoms, 18 k-points): 16 s on 4 vCPUs (Intel Xeon).", "r²SCAN single point (34 atoms, 72 k-points): 17 s on 16 vCPUs (Intel Xeon).", "r²SCAN single point with band energies, 2 runs (34 atoms, 18 k-points): 16 s (bands at 18 k-points) and 18 s (bands at 68 k-points) on 16 vCPUs.", "r²SCAN+SOC single point with band energies, 6 runs (34 atoms, 18 k-points): from 15 s (bands at 5 k-points) to 2.6 min (bands at 55 k-points) on 16 vCPUs, summing to 6.1 min.", "Gaussian-process model of a hybrid's correction to the bands, 4 runs: 1 to 3 s each on 4 vCPUs (Intel Xeon), summing to 8 s.", "HSE06+SOC single point with band energies, 4 runs (34 atoms, 12 k-points, light settings): from 2.4 min to 6.8 min (both of those: bands at 12 k-points) on 32 vCPUs, summing to 22 min.", "r²SCAN+SOC single point with band energies, 16 runs (34 atoms, 18 k-points): from 3.0 min to 17 min (both of those: bands at 94 k-points) on 16 vCPUs (Intel Xeon), summing to 1.9 h.", "BoltzTraP2, band interpolation and Boltzmann transport, 2 runs (34 atoms, 20 bands): 25 s (789 irreducible k-points) and 49 s (1,629 irreducible k-points) on 4 vCPUs (AMD EPYC).", "BoltzTraP2, band interpolation and search for valleys (34 atoms, 20 bands, 128 irreducible k-points): 3 s on 4 vCPUs (AMD EPYC).", "Together these used 44 vCPU-hours."]}}